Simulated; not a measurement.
{"formula": "V2Si", "space_group": "Pnma", "property": "plasma frequency and Fermi velocity", "method": {"name": "r²SCAN", "program": "The DFT code and BoltzTraP2 26.3.1", "known_error": "In our tests on 28 metals, its plasma frequencies missed the measured ones by 13% in the median and were mostly too high, most of all in the magnets Fe and FeSn, at 1.7 and 2.6 times the measured."}, "notes": ["BoltzTraP2 interpolated the bands from 585 irreducible k-points. The sums over the Fermi surface are at 300 K, without spin–orbit coupling. The plasma frequency is Drude's, unscreened. All electrons are taken to have one mean free path λ, which isn't calculated. Correlations that make electrons heavier are left out."], "structure": {"cell": {"a": 5.042, "b": 4.027, "c": 7.625}, "sites": [["V", "4c", 0.1257, 0.25, 0.2081], ["V", "4c", 0.141, 0.25, 0.5429], ["Si", "4c", 0.1621, 0.25, 0.8713]], "relaxed_in": "r²SCAN", "starting_structure": "a calculated one from the Open Quantum Materials Database"}, "values": {"plasma_frequency_eV": 3.24, "rms_fermi_velocity_1e5_m_per_s": 3.24, "resistivity_times_mean_free_path_1e-16_ohm_m2": 15.8, "lowest_plasma_frequency_eV": 2.8, "highest_plasma_frequency_eV": 3.65, "resistivity_times_mean_free_path_along_best_axis_1e-16_ohm_m2": 12.8, "resistivity_times_mean_free_path_along_worst_axis_1e-16_ohm_m2": 23.0}, "ground_state": {"method": "r²SCAN", "program": "dft", "energy_above_hull_meV_per_atom": 98, "magnetic_order": "none"}, "notes_on_the_results": {"notes": ["The plasma frequency is 3.65 eV along c, 3.23 along b and 2.80 along a, with a root mean square of 3.24. On their own k-mesh, these sums have 0.49 states per eV and atom at the Fermi level.", "The resistivity times λ is 12.8 × 10⁻¹⁶ Ω m² along c, 14.6 along b and 23.0 along a, with a harmonic mean of 15.8."]}, "run_times": {"this_property": ["r²SCAN single point with band energies, 5 runs (12 atoms, 288 k-points): from 8 s (bands at 230 k-points) to 17 s (bands at 585 k-points) on 16 vCPUs (AMD EPYC), summing to 65 s.", "BoltzTraP2, band interpolation and Boltzmann transport, 3 runs (12 atoms, 10 bands): from 5 s (96 irreducible k-points) to 8 s (585 irreducible k-points) on 4 vCPUs (AMD EPYC), summing to 18 s.", "Together these used 19 vCPU-minutes."]}}